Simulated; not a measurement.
{"formula": "Ni4Ir2In2C", "space_group": "P4/mmm", "property": "relaxed structure and formation energy", "method": {"name": "r²SCAN", "program": "dft", "known_error": "On alloys and other crystals with few anions or none in our tests, it missed measured formation enthalpies by 0.05 eV per atom and volumes by 1.5% on average. Its competing phases and elements may have used any of our builds. Put on one zero, their energies agreed within 0.13 meV per atom in nine of ten, but about one magnetic run in fifty ended in another state."}, "notes": ["A learned potential took the relaxation's first steps, and DFT finished it. No distortion of lower symmetry was looked for, except any that an order of spins or orbitals brings, so the crystal may be unstable against one.", "The values with spin–orbit coupling rest on a further run, with no atom moved. All the others leave it out.", "The hull is built from a list of measured and predicted phases of these elements, in the same method. Most of those were relaxed by a learned potential and then loosely by DFT, which in a few left the potential's cell as it was.", "In our tests the cohesive energies of 22 transition metals missed by 0.4 eV per atom on average, and a compound carries its elements' errors in proportion.", "The states at the Fermi level are averaged over about 0.1 eV.", "A label such as Ni1 counts that element's sites, in the structure's order.", "Our list of phases has no other structure of this formula, so none was compared."], "values": {"formation_energy_eV_per_atom": -0.083, "energy_above_hull_meV_per_atom": 25, "cohesive_energy_eV_per_atom": 5.11, "band_gap_eV": 0.0, "states_at_fermi_level_per_eV_per_atom": 0.36, "unenhanced_sommerfeld_coefficient_mJ_per_K2_per_mol_of_atoms": 0.86, "density_g_per_cm3": 12.37, "volume_Å3_per_atom": 12.84, "magnetic_order": "none", "formation_energy_with_spin_orbit_eV_per_atom": -0.078, "band_gap_with_spin_orbit_eV": 0.0, "states_at_fermi_level_with_spin_orbit_per_eV_per_atom": 0.39, "dimensions_of_bonding": 3, "is_polar": false, "nearest_neighbours_Å": {"Ir–C": 1.95, "Ni–C": 1.98, "Ni–Ir": 2.64, "Ni–In": 2.65}, "neighbours": {"Ni1": "4 Ir at 2.64 Å, 4 In at 2.65 Å and 4 Ni at 2.80 Å [cuboctahedron]", "Ni2": "2 C at 1.98 Å (180° apart), 4 In at 2.76 Å and 4 Ir at 2.78 Å", "Ir": "1 C at 1.95 Å, 8 Ni (4 at 2.64 and 4 at 2.78 Å) and 4 In at 2.80 Å", "In": "8 Ni (4 at 2.65 and 4 at 2.76 Å) and 4 Ir at 2.80 Å [cuboctahedron]", "C": "2 Ir at 1.95 Å and 4 Ni at 1.98 Å [CIr₂Ni₄ octahedron]"}, "shortest_distances_of_other_pairs_Å": {"Ir–Ir": 3.48, "In–In": 3.53}, "lowest_mixture_of_other_formulas": [{"formula": "NiIn", "space_group": "P6/mmm", "share_of_atoms": 0.444, "formation_energy_eV_per_atom": -0.222, "structure_is_from": "the Materials Project"}, {"formula": "NiIr", "space_group": "I4_1/amd", "share_of_atoms": 0.444, "formation_energy_eV_per_atom": -0.021, "structure_is_from": "Alexandria"}, {"formula": "C", "share_of_atoms": 0.111}], "energy_above_that_mixture_meV_per_atom": 25}, "structure": {"cell": {"a": 3.958, "c": 7.379}, "sites": [["Ni", "2e", 0, 0.5, 0.5], ["Ni", "2f", 0, 0.5, 0], ["Ir", "2g", 0, 0, 0.2639], ["In", "2h", 0.5, 0.5, 0.2605], ["C", "1a", 0, 0, 0]], "relaxed_in": "r²SCAN", "before_relaxation": {"source": "a calculated one, made by putting other elements into a structure from the Materials Project or the Crystallography Open Database and relaxing it with the learned potential PET-OMat", "space_group": "P4/mmm", "cell": {"a": 4.002, "c": 7.389}, "sites": [["Ni", "2e", 0, 0.5, 0.5], ["Ni", "2f", 0, 0.5, 0], ["Ir", "2g", 0, 0, 0.2656], ["In", "2h", 0.5, 0.5, 0.259], ["C", "1a", 0, 0, 0]]}}, "notes_on_the_results": {"notes": ["The formation energy is relative to ferromagnetic fcc Ni, fcc Ir, tetragonal In and graphite.", "No lower state came from starting with parallel or opposed spins."]}, "run_times": {"relaxation_and_ground_state": ["r²SCAN single point, 9 runs (9 atoms): from 8 s (294 k-points, light settings) to 20 s (810 k-points) on 4 vCPUs (AMD EPYC), summing to 2.1 min.", "r²SCAN single point, 4 runs (18 atoms, spin-polarised, light settings): from 10 s (147 k-points) to 25 s (192 k-points) on 16 vCPUs (AMD EPYC), summing to 70 s.", "r²SCAN relaxation (9 atoms, 384 k-points, 6 steps): 19 s on 4 vCPUs (AMD EPYC).", "r²SCAN single point with band energies (9 atoms, 384 k-points, bands at 175 k-points): 22 s on 4 vCPUs (AMD EPYC).", "r²SCAN single point with density of states (9 atoms, 216 k-points, 1,728-point k-mesh for the density of states): 19 s on 4 vCPUs (AMD EPYC).", "r²SCAN+SOC single point with density of states (9 atoms, 216 k-points, 1,728-point k-mesh for the density of states): 19 s on 16 vCPUs (AMD EPYC).", "Together these used 36 vCPU-minutes."]}}